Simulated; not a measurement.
{"formula": "NbO(PO4)", "space_group": "Pna2_1", "property": "spontaneous polarisation and its reversal", "method": {"name": "r²SCAN, by the Berry phase along a path from a relaxed non-polar structure, at 0 K", "program": "The DFT code, with our own scripts for that structure, the path, the branch and the barrier", "known_error": "In our tests on 22 ferroelectric phases, the polarisation at 0 K was typically 28% from the one measured at finite temperature and usually too high, by half or more in all five with barriers under 5 meV per atom. At worst it was 6.6 times the measured one in SrBi₂Ta₂O₉ and 3.5 times in Sn₂P₂S₆, or 1.9 and 2.3 times other published values, which we took up only after seeing those misses. No measurement tests the barrier or the field."}, "notes": ["The polarisation is the change from the reference, a non-polar structure halfway to the reversed crystal, on the one branch that the Berry phase follows over 6 points of a path from there to the crystal, which are interpolated and not relaxed. It is the charge that this route carries, and one that moves other atoms, or turns whole molecules, can give another size or the opposite sign.", "The reference was relaxed with its symmetry held, and is given with its own axes, origin and order of sites.", "The shifts of the crystal's sites run from the reference to the crystal, and are measured from the mean of the O atoms.", "Of four far references that were found, DFT was given only the nearest two.", "References were sought only in the crystal's primitive cell. An antipolar order that needs a larger cell wasn't tried, and could lie far lower, even below the crystal.", "The remaining notes are on the crystal's structure and ground state.", "The gap in r²SCAN is typically 20 to 30% too narrow, by our tests."], "caution": "Some of these results are doubtful; see the notes after them.", "values": {"spontaneous_polarisation_μC_per_cm2": 0.8, "switching_barrier_upper_bound_meV_per_atom": 0.2, "polar_well_depth_upper_bound_meV_per_atom": 0.2, "ideal_switching_field_upper_bound_MV_per_cm": null, "its_components_along_the_axes_μC_per_cm2": {"c": 0.8}, "quanta_between_branches_μC_per_cm2": {"c": 21.1}, "shifts_along_the_polarisation_Å": {"Nb": 0.03, "P": -0.03, "O1": 0.14, "O2": 0.03, "O3": -0.12, "O4": -0.12, "O5": 0.06}, "reference_band_gap_eV": 2.78, "reference_energy_above_the_crystal_meV_per_atom": 0.2, "reference_structure": {"space_group": "Pnma", "cell": {"a": 11.336, "b": 5.373, "c": 6.725}, "sites": [["Nb", "4c", 0.0624, 0.25, 0.1679], ["P", "4c", 0.3461, 0.25, 0.9725], ["O", "4a", 0, 0, 0], ["O", "4c", 0.2148, 0.25, 0.0287], ["O", "4c", 0.418, 0.25, 0.1657], ["O", "8d", 0.1274, 0.5159, 0.3536]]}}, "structure": {"cell": {"a": 11.329, "b": 6.703, "c": 5.35}, "sites": [["Nb", "4a", 0.0624, 0.1676, 0], ["P", "4a", 0.154, 0.4716, 0.4895], ["O", "4a", 0.005, 0.017, 0.2723], ["O", "4a", 0.082, 0.6652, 0.5008], ["O", "4a", 0.1221, 0.3363, 0.7078], ["O", "4a", 0.1329, 0.3696, 0.2394], ["O", "4a", 0.2147, 0.0272, 0.0063]], "relaxed_in": "r²SCAN", "starting_structure": "a calculated one from the Materials Project"}, "ground_state": {"method": "r²SCAN", "program": "dft", "energy_above_hull_meV_per_atom": 0, "magnetic_order": "none"}, "notes_on_the_results": {"notes": ["The energy hardly changes along the path, so the calculation can't tell whether the crystal is polar at all.", "No switching field is given, since the polarisation is under 1 μC/cm².", "The path has a gap at every point that was calculated.", "The search went on to far references, which take a large shear, or a shift of over 1.2 Å for some atom or 0.56 Å as a root mean square, but any that DFT was given couldn't be relaxed, or changed too far as it relaxed."]}, "run_times": {"this_property": ["r²SCAN relaxation, 5 runs (28 atoms): from 7 s (24 k-points, 6 steps) to 21 s (18 k-points, 9 steps) on 16 vCPUs (Intel Xeon), summing to 70 s.", "r²SCAN single point, 2 runs (28 atoms): 9 s (108 k-points) and 18 s (120 k-points) on 16 vCPUs (Intel Xeon).", "r²SCAN single point with band energies, 2 runs (28 atoms, 24 k-points): 8 s (bands at 15 k-points) and 14 s (bands at 52 k-points) on 16 vCPUs (Intel Xeon).", "r²SCAN single point with band energies (28 atoms, 24 k-points, bands at 10 k-points): 33 s on 4 vCPUs (Intel Xeon).", "r²SCAN single point with Berry-phase polarisation, 6 runs (28 atoms, 60 k-points): 13 to 61 s each on 4 vCPUs, summing to 3.8 min.", "The learned potential PET-OMat, screening of polarisation-switching paths (28 atoms, 4 paths): 43 s on 4 vCPUs (AMD EPYC).", "r²SCAN relaxation, unconverged (28 atoms, 24 k-points, 30 steps): 26 s on 16 vCPUs (AMD EPYC).", "Together these used 59 vCPU-minutes."]}}